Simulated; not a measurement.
{"formula": "LiLaNpO5", "space_group": "C2/c", "property": "altermagnetism and spin splitting", "method": {"name": "r²SCAN+U (U = 1 eV on Np)", "program": "dft", "known_error": "Its classing of a given order agreed with a second analysis for all 137 antiferromagnets in our tests, and r²SCAN overstated the largest splitting by 40% in the one metal that we set against photoemission (Yang et al., arXiv:2405.12575)."}, "notes": ["These values belong to the calculated collinear order, which may well not be the real one, and another order would have others.", "The remaining notes are on the crystal's structure and ground state.", "The moments on neptunium are the spins alone, without the orbital moment, which opposes the spin and is usually as large or larger. The real moments on neptunium, and their order, may be quite different, or they may vanish.", "With spin–orbit coupling a gap in r²SCAN+U is usually too narrow, so it needn't be nearer the real one than the gap without.", "r²SCAN+U can choose the wrong magnetic order, or give one to a crystal that really has none."], "caution": "Some of these results are doubtful; see the notes after them.", "values": {"is_altermagnet": true, "largest_spin_moment_within_a_sphere_μB": 0.99, "wave_type": "d", "mean_splitting_in_the_top_1_eV_of_filled_states_eV": 0.025, "mean_splitting_in_the_bottom_1_eV_of_empty_states_eV": 0.016, "largest_splitting_in_those_filled_states_eV": 0.156, "is_clearly_below_other_sorts_of_order": false, "best_other_order_less_best_altermagnet_meV_per_magnetic_atom": -0.1}, "structure": {"cell": {"a": 6.884, "b": 9.516, "c": 8.05, "beta": 116.66}, "sites": [["Li", "4e", 0, 0.0629, 0.25], ["La", "4e", 0, 0.4182, 0.25], ["Np", "4c", 0.25, 0.25, 0], ["O", "4e", 0, 0.6657, 0.25], ["O", "8f", 0.0298, 0.2063, 0.0866], ["O", "8f", 0.2425, 0.4496, 0.0962]], "relaxed_in": "r²SCAN+U (U = 1 eV on Np)", "starting_structure": "a calculated one from the Alexandria database"}, "ground_state": {"method": "r²SCAN+U", "program": "dft", "energy_above_hull_meV_per_atom": 42, "magnetic_order": "antiferromagnetic"}, "notes_on_the_results": {"notes": ["In the calculated order, spins are opposed in all of the Np–Np pairs at 3.95 Å. The real crystal's pattern can be another.", "It is an altermagnet, of d-wave type. No translation or inversion takes one spin's atoms to the other's, but a twofold rotation does. So the two spins' bands are split, with a sign that changes across two surfaces through Γ. Of the orders that were searched, the best that isn't an altermagnet lies within 0.5 meV per Np of it, which is too close to rank. That compares the best order of each sort on the structure and k-points of the search's rougher runs, and so leaves out what each gains by relaxing. An order that alternates from cell to cell is no altermagnet. For each of the 5 distinct ways to double the cell, the one that is most like this order was also run, with no atom moved from this order's own relaxed structure. The lowest of those, which alternates across the (010) planes, lies within 0.5 meV per Np of it, which is too close to rank. The energy that is given for the best other order counts the lowest of the doubled cells too.", "The splittings leave out spin–orbit coupling, and are between each band and the same band of the other spin at its k-point. A mean splitting is over a mesh of 1,009 k-points that is skewed to keep off the planes where symmetry allows no splitting. The largest splitting found in the top 1 eV of the filled states is 0.16 eV, between −0.61 and −0.45 eV from the valence top, at a point near k = (0.28, 0.32, −0.53). Bands are paired in order of energy, which understates a splitting where they cross. Here k is in the reciprocal axes of the conventional cell."]}, "run_times": {"this_property": ["r²SCAN+U single point with band energies, 2 runs (16 atoms, 180 k-points, bands at 252 k-points, spin-polarised): 1.7 to 2.5 min each on 16 vCPUs (Intel Xeon).", "r²SCAN+U single point, 6 runs (spin-polarised): from 42 s to 83 s (both of those: 32 atoms, 48 k-points) on 16 vCPUs, summing to 6.6 min.", "Together these used 2.9 vCPU-hours."]}}